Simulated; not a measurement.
{"formula": "Na2Mg3(SO4)3(OH)2·4H2O", "space_group": "Cmc2_1", "property": "elastic stiffness", "method": {"name": "r²SCAN, from the stresses under strains of about 1% with the atoms relaxed, at 0 K", "program": "dft", "known_error": "In our tests of r²SCAN on semiconductors and insulators without moments, the bulk modulus was typically 6% from the measured one (167 crystals), and the shear modulus 4%, mostly too high (57)."}, "notes": ["The constants are the independent ones, in Voigt's notation, with x along a and y in the plane of a and b.", "The first three moduli are a polycrystal's, as Hill's means of Reuss's and Voigt's bounds, and they give the sound speeds and the Debye temperature. The hydrostatic bulk modulus is a single crystal's, in the limit of zero pressure. The minimum conductivity is Cahill's estimate of what vibrations alone would carry in the same solid fully disordered, at high temperature, and isn't the crystal's.", "An elastically stable crystal can still have unstable vibrations.", "The remaining notes are on the crystal's structure and ground state.", "The gap in r²SCAN is typically 20 to 30% too narrow, by our tests."], "caution": "Some of these results are doubtful; see the notes after them.", "structure": {"cell": {"a": 20.384, "b": 7.267, "c": 9.848}, "sites": [["Na", "8b", 0.2826, 0.2183, 0.0443], ["Mg", "4a", 0, 0.2034, 0.2249], ["Mg", "8b", 0.0756, 0.4549, 0.5081], ["H", "4a", 0, 0.1917, 0.4705], ["H", "4a", 0, 0.4606, 0.7185], ["H", "8b", 0.0947, 0.0977, 0.6287], ["H", "8b", 0.1579, 0.1028, 0.9471], ["H", "8b", 0.1003, 0.2608, 0.7261], ["H", "8b", 0.206, -0.0112, 0.859], ["S", "4a", 0, 0.1848, 0.904], ["S", "8b", 0.1545, 0.2976, 0.2334], ["O", "4a", 0, 0.0651, 0.7855], ["O", "4a", 0, 0.076, 0.0302], ["O", "4a", 0, 0.3058, 0.4195], ["O", "4a", 0, 0.4609, 0.1396], ["O", "8b", 0.0594, 0.3044, 0.898], ["O", "8b", 0.1006, 0.1631, 0.2147], ["O", "8b", 0.1073, 0.2265, 0.6315], ["O", "8b", 0.1534, 0.4314, 0.1195], ["O", "8b", 0.1454, 0.3949, 0.3648], ["O", "8b", 0.1986, 0.0353, 0.9507], ["O", "8b", 0.218, 0.2021, 0.2355]], "relaxed_in": "r²SCAN", "starting_structure": "a calculated one from the Materials Project"}, "values": {"bulk_modulus_GPa": 16.6, "shear_modulus_GPa": 17.4, "young_modulus_GPa": 38.7, "poisson_ratio": 0.11, "elastically_stable": true, "elastic_constants_GPa": {"C11": 11.3, "C12": 4.1, "C13": 8.5, "C22": 52.8, "C23": 16.6, "C33": 83.2, "C44": 27.9, "C55": 26.9, "C66": 11.0}, "density_g_per_cm3": 2.34, "hydrostatic_bulk_modulus_GPa": 10.4, "bulk_modulus_bounds_GPa": [10.4, 22.9], "shear_modulus_bounds_GPa": [13.8, 21.0], "universal_anisotropy_index": 3.8, "bulk_over_shear_modulus": 0.95, "young_moduli_along_x_y_z_GPa": [10.3, 48.9, 73.2], "linear_compressibilities_along_x_y_z_per_TPa": [83.3, 12.1, 1.09], "longitudinal_sound_speed_km_per_s": 4.13, "transverse_sound_speed_km_per_s": 2.73, "mean_sound_speed_km_per_s": 2.99, "debye_temperature_K": 411, "minimum_lattice_thermal_conductivity_W_per_m_K": 1.1}, "ground_state": {"method": "r²SCAN", "program": "dft", "energy_above_hull_meV_per_atom": 9, "magnetic_order": "none"}, "notes_on_the_results": {"notes": ["The crystal is so anisotropic that its polycrystal's moduli are only a rough guide.", "The remaining notes are on the crystal's structure and ground state.", "The crystal's relaxation moved far from the starting structure."]}, "run_times": {"this_property": ["r²SCAN relaxation in a fixed cell for the elastic constants, 7 runs (72 atoms, 24 k-points): from 41 s (4 steps) to 98 s (7 steps) on 16 vCPUs (Intel Xeon), summing to 8.9 min."]}}